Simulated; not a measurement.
{"formula": "C17H13NO4", "space_group": "P2_1", "property": "electric field gradients and quadrupole couplings", "method": {"name": "r²SCAN+rVV10", "program": "dft", "known_error": "In our tests on 74 crystals, 83 quadrupole couplings of various elements lay typically 10% from the measured ones, and within 25% four times in five, though small ones can be far off."}, "notes": ["The gradients are for atoms at rest. Vzz is the tensor's principal value of largest size. A coupling is the size of eQVzz/h, for the isotope's tabulated quadrupole moment Q (Stone, IAEA, INDC(NDS)-0833, 2021). A site's number counts its element's sites in the structure's order.", "Our tests had no ²H, and no ¹⁴N in a molecule. Where water or a CH₃, NH₃ or NH₄ group turns, a measured coupling is an average, and can be far smaller.", "The remaining notes are on the crystal's structure and ground state.", "In a crystal of molecules, the gap in r²SCAN+rVV10 was typically 35 to 45% narrower than by G₀W₀ in our tests."], "caution": "Some of these results are doubtful; see the notes after them.", "structure": {"cell": {"a": 5.729, "b": 7.771, "c": 14.773, "beta": 93.73}, "sites": [["C", "2a", 0.0329, 0, 0.108], ["C", "2a", 0.0358, 0.0113, 0.0147], ["C", "2a", 0.0462, 0.4709, 0.3114], ["C", "2a", 0.0524, 0.9917, 0.3118], ["C", "2a", 0.075, 0.9914, 0.4054], ["C", "2a", 0.2122, 0.0763, 0.1636], ["C", "2a", 0.2163, 0.0962, 0.973], ["C", "2a", 0.2214, 0.0724, 0.2615], ["C", "2a", 0.2465, 0.5667, 0.3571], ["C", "2a", 0.2647, 0.072, 0.4526], ["C", "2a", 0.3961, 0.1702, 0.0256], ["C", "2a", 0.395, 0.1618, 0.1208], ["C", "2a", 0.4153, 0.6588, 0.3212], ["C", "2a", 0.4109, 0.1536, 0.3103], ["C", "2a", 0.4323, 0.1541, 0.4054], ["C", "2a", 0.4246, 0.7409, 0.8248], ["C", "2a", 0.4616, 0.6951, 0.225], ["H", "2a", 0.0533, 0.4252, 0.5564], ["H", "2a", 0.0947, 0.4262, 0.7227], ["H", "2a", 0.1054, 0.4531, 0.0271], ["H", "2a", 0.1082, 0.4313, 0.8625], ["H", "2a", 0.2132, 0.1057, 0.8998], ["H", "2a", 0.1985, 0.547, 0.1862], ["H", "2a", 0.2462, 0.5618, 0.4305], ["H", "2a", 0.277, 0.067, 0.5259], ["H", "2a", 0.2821, 0.8101, 0.8531], ["H", "2a", 0.2843, 0.8032, 0.6971], ["H", "2a", 0.4193, 0.7194, 0.5605], ["H", "2a", 0.4624, 0.7355, 1.0056], ["H", "2a", 0.5409, 0.7243, 0.3674], ["O", "2a", 0.0269, 0.4557, 0.2256], ["O", "2a", 0.0973, 0.9078, 0.6371], ["O", "2a", 0.333, 0.6222, 0.1595], ["O", "2a", 0.3786, 0.2935, 0.7905], ["N", "2a", 0.4205, 0.7362, 0.7361]], "relaxed_in": "r²SCAN+rVV10", "starting_structure": "a measured one from the Crystallography Open Database"}, "values": {"sites": {"C1": {"Vzz_1e21_V_per_m2": 3.11, "asymmetry": 0.24}, "C2": {"Vzz_1e21_V_per_m2": 3.82, "asymmetry": 0.04}, "C3": {"Vzz_1e21_V_per_m2": 3.53, "asymmetry": 0.25}, "C4": {"Vzz_1e21_V_per_m2": 3.26, "asymmetry": 0.3}, "C5": {"Vzz_1e21_V_per_m2": 3.1, "asymmetry": 0.14}, "C6": {"Vzz_1e21_V_per_m2": 3.12, "asymmetry": 0.24}, "C7": {"Vzz_1e21_V_per_m2": 3.43, "asymmetry": 0.11}, "C8": {"Vzz_1e21_V_per_m2": 2.48, "asymmetry": 0.29}, "C9": {"Vzz_1e21_V_per_m2": 3.18, "asymmetry": 0.43}, "C10": {"Vzz_1e21_V_per_m2": 3.38, "asymmetry": 0.05}, "C11": {"Vzz_1e21_V_per_m2": 3.42, "asymmetry": 0.26}, "C12": {"Vzz_1e21_V_per_m2": 2.38, "asymmetry": 0.33}, "C13": {"Vzz_1e21_V_per_m2": 3.03, "asymmetry": 0.52}, "C14": {"Vzz_1e21_V_per_m2": -2.79, "asymmetry": 0.17}, "C15": {"Vzz_1e21_V_per_m2": 2.54, "asymmetry": 0.39}, "C16": {"Vzz_1e21_V_per_m2": 3.99, "asymmetry": 0.7}, "C17": {"Vzz_1e21_V_per_m2": 3.39, "asymmetry": 0.64}, "H1": {"Vzz_1e21_V_per_m2": 2.87, "asymmetry": 0.05, "isotope": "2H", "quadrupole_coupling_size_MHz": 0.198, "highest_NQR_line_MHz": 0.151}, "H2": {"Vzz_1e21_V_per_m2": 2.66, "asymmetry": 0.07, "isotope": "2H", "quadrupole_coupling_size_MHz": 0.184, "highest_NQR_line_MHz": 0.141}, "H3": {"Vzz_1e21_V_per_m2": 2.85, "asymmetry": 0.05, "isotope": "2H", "quadrupole_coupling_size_MHz": 0.197, "highest_NQR_line_MHz": 0.15}, "H4": {"Vzz_1e21_V_per_m2": 2.72, "asymmetry": 0.07, "isotope": "2H", "quadrupole_coupling_size_MHz": 0.188, "highest_NQR_line_MHz": 0.145}, "H5": {"Vzz_1e21_V_per_m2": 2.81, "asymmetry": 0.04, "isotope": "2H", "quadrupole_coupling_size_MHz": 0.194, "highest_NQR_line_MHz": 0.147}, "H6": {"Vzz_1e21_V_per_m2": 1.16, "asymmetry": 0.39, "isotope": "2H", "quadrupole_coupling_size_MHz": 0.08, "highest_NQR_line_MHz": 0.068}, "H7": {"Vzz_1e21_V_per_m2": 2.84, "asymmetry": 0.06, "isotope": "2H", "quadrupole_coupling_size_MHz": 0.197, "highest_NQR_line_MHz": 0.15}, "H8": {"Vzz_1e21_V_per_m2": 2.83, "asymmetry": 0.04, "isotope": "2H", "quadrupole_coupling_size_MHz": 0.196, "highest_NQR_line_MHz": 0.149}, "H9": {"Vzz_1e21_V_per_m2": 2.71, "asymmetry": 0.05, "isotope": "2H", "quadrupole_coupling_size_MHz": 0.187, "highest_NQR_line_MHz": 0.143}, "H10": {"Vzz_1e21_V_per_m2": 1.55, "asymmetry": 0.27, "isotope": "2H", "quadrupole_coupling_size_MHz": 0.107, "highest_NQR_line_MHz": 0.087}, "H11": {"Vzz_1e21_V_per_m2": 2.82, "asymmetry": 0.08, "isotope": "2H", "quadrupole_coupling_size_MHz": 0.195, "highest_NQR_line_MHz": 0.15}, "H12": {"Vzz_1e21_V_per_m2": 2.81, "asymmetry": 0.06, "isotope": "2H", "quadrupole_coupling_size_MHz": 0.194, "highest_NQR_line_MHz": 0.149}, "H13": {"Vzz_1e21_V_per_m2": 2.84, "asymmetry": 0.06, "isotope": "2H", "quadrupole_coupling_size_MHz": 0.197, "highest_NQR_line_MHz": 0.15}, "O1": {"Vzz_1e21_V_per_m2": -10.5, "asymmetry": 0.93, "isotope": "17O", "quadrupole_coupling_size_MHz": 6.52, "highest_NQR_line_MHz": 1.75}, "O2": {"Vzz_1e21_V_per_m2": -12.5, "asymmetry": 0.46, "isotope": "17O", "quadrupole_coupling_size_MHz": 7.76, "highest_NQR_line_MHz": 2.24}, "O3": {"Vzz_1e21_V_per_m2": 11.4, "asymmetry": 0.15, "isotope": "17O", "quadrupole_coupling_size_MHz": 7.07, "highest_NQR_line_MHz": 2.11}, "O4": {"Vzz_1e21_V_per_m2": -15.5, "asymmetry": 0.07, "isotope": "17O", "quadrupole_coupling_size_MHz": 9.57, "highest_NQR_line_MHz": 2.87}, "N": {"Vzz_1e21_V_per_m2": 2.59, "asymmetry": 0.56, "Vzz_axis": "at 85° to the line to its nearest atom, an H", "isotope": "14N", "quadrupole_coupling_size_MHz": 1.28, "highest_NQR_line_MHz": 1.14}}}, "ground_state": {"method": "r²SCAN+rVV10", "program": "dft", "energy_above_hull_meV_per_atom": 190, "magnetic_order": "none"}, "notes_on_the_results": {"notes": ["By Löwdin's projections, N's p orbital along the axis of Vzz holds 1.18 electrons, and the two across it 1.37 each on average. These counts move charge from anions to cations, so they compare only between sites with like neighbours, and to about 0.03 electron. In our tests an imbalance of under 0.2 electron followed the gradient poorly.", "Where the asymmetry is near 1, Vzz's sign and axis say little.", "The remaining notes are on the crystal's structure and ground state.", "Its volume ends 5% smaller than in the measured structure from which it began. The calculation leaves out thermal and zero-point expansion."]}, "run_times": {"this_property": ["r²SCAN+rVV10 single point with electric field gradients (70 atoms, 60 k-points): 19 s on 16 vCPUs (AMD EPYC).", "r²SCAN+rVV10 single point (70 atoms, 60 k-points): 84 s on 16 vCPUs (Intel Xeon).", "Together these used 27 vCPU-minutes."]}}